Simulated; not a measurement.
{"formula": "C44H26", "space_group": "P-1", "property": "band gap", "method": {"name": "HSE06, without phonons or spin–orbit coupling, but for the values that name the coupling", "program": "dft", "known_error": ""}, "notes": ["Coordinates of k are in the reciprocal axes of the conventional cell."], "structure": {"cell": {"a": 7.841, "b": 8.61, "c": 10.649, "alpha": 99.08, "beta": 90.6, "gamma": 113.99}, "sites": [["C", "2i", 0.0138, 0.1384, 0.3349], ["C", "2i", 0.0128, 0.4886, 0.7931], ["C", "2i", 0.0359, 0.4139, 0.2852], ["C", "2i", 0.0436, 0.7702, 0.7455], ["C", "2i", 0.067, 0.6952, 0.2398], ["C", "2i", 0.1336, 0.2227, 0.4411], ["C", "2i", 0.1397, 0.5761, 0.9001], ["C", "2i", 0.1626, 0.5015, 0.3951], ["C", "2i", 0.1713, 0.8536, 0.8546], ["C", "2i", 0.189, 0.7791, 0.3448], ["C", "2i", 0.2098, 0.4062, 0.4763], ["C", "2i", 0.2159, 0.7544, 0.9302], ["C", "2i", 0.2405, 0.6853, 0.426], ["C", "2i", 0.2478, 0.1199, 0.0165], ["C", "2i", 0.2623, 0.0431, 0.8935], ["C", "2i", 0.3296, 0.4946, 0.5866], ["C", "2i", 0.3381, 0.2967, 0.0572], ["C", "2i", 0.3612, 0.7676, 0.537], ["C", "2i", 0.3746, 0.1511, 0.8141], ["C", "2i", 0.4043, 0.6734, 0.6166], ["C", "2i", 0.4514, 0.4057, 0.9782], ["C", "2i", 0.469, 0.3275, 0.8561], ["H", "2i", 0.0263, 0.766, 0.1784], ["H", "2i", 0.0407, 1.0012, 0.6897], ["H", "2i", 0.174, 0.1506, 0.5015], ["H", "2i", 0.1618, 0.0395, 0.0805], ["H", "2i", 0.1773, 0.5021, 0.9595], ["H", "2i", 0.2478, 0.9191, 0.3694], ["H", "2i", 0.3161, 0.8197, 1.0129], ["H", "2i", 0.3183, 0.3489, 0.1525], ["H", "2i", 0.3628, 0.4206, 0.6487], ["H", "2i", 0.393, 0.0957, 0.7192], ["H", "2i", 0.4174, 0.9073, 0.5616], ["H", "2i", 0.4397, 0.5964, 0.2076], ["H", "2i", 0.4952, 0.74, 0.7033]], "relaxed_in": "r²SCAN+rVV10", "starting_structure": "a measured one from the Crystallography Open Database"}, "values": {"band_gap_eV": 2.43, "gap_type": "indirect, but nearly direct", "valence_top_at": "zone-boundary point k = (0.5, −0.5, 0.5)", "conduction_bottom_at": "zone-boundary point k = (0.5, 0, −0.5)", "least_direct_gap_eV": 2.46, "least_direct_gap_at": "zone-boundary point k = (0.5, 0, −0.5)", "band_gap_with_spin_orbit_eV": 2.43}, "ground_state": {"method": "r²SCAN+rVV10", "program": "dft", "energy_above_hull_meV_per_atom": 141, "band_gap_eV": 1.95, "magnetic_order": "none"}, "notes_on_the_results": {"notes": ["Spin–orbit coupling doesn't change the gap in r²SCAN on this structure, and so is taken not to change HSE06's."]}, "run_times": {"this_property": ["HSE06 single point with band energies (70 atoms, 18 k-points, bands at 8 k-points): 21 s on 32 vCPUs (AMD EPYC).", "r²SCAN single point, 2 runs (70 atoms): 11 s (18 k-points) and 34 s (75 k-points) on 16 vCPUs (Intel Xeon).", "r²SCAN single point with band energies, 2 runs (70 atoms, 18 k-points): 15 s (bands at 78 k-points) and 24 s (bands at 53 k-points) on 16 vCPUs.", "r²SCAN+SOC single point with band energies (70 atoms, 18 k-points, with a search for the band edges over many further k-points): 21 s on 16 vCPUs (AMD EPYC).", "Together these used 39 vCPU-minutes.", "Of these, the runs added for a study of the band edges with spin–orbit coupling (methods run: r²SCAN, r²SCAN+SOC) used 28 vCPU-minutes.", "A calculation may also rest on runs that weren't added for it."]}}